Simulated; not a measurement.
{"formula": "V5O4(BO3)2", "space_group": "P2_12_12", "property": "altermagnetism and spin splitting", "method": {"name": "r²SCAN+U (U = 1 eV on V)", "program": "dft", "known_error": "Its classing of a given order agreed with a second analysis for all 137 antiferromagnets in our tests, so it is as sure as the calculated order and structure."}, "notes": ["In the calculated order, spins are opposed in all of the V1–V1 pairs at 3.04 Å and in all of the V2–V2 pairs at 3.04 Å. An element's sites are numbered as they come in the structure. The real crystal's pattern can be another.", "The remaining notes are on the crystal's structure and ground state.", "In our tests on oxides, the gap in r²SCAN with a U missed measured ones by 0.5 eV on average, and was about as often too wide as too narrow.", "r²SCAN+U can choose the wrong magnetic order, or give one to a crystal that really has none.", "With a U, an order of the d orbitals can distort a crystal far more than it really does."], "values": {"is_altermagnet": false, "largest_spin_moment_within_a_sphere_μB": 2.15, "best_other_order_less_best_altermagnet_meV_per_magnetic_atom": -12}, "structure": {"cell": {"a": 9.298, "b": 12.236, "c": 3.042}, "sites": [["V", "2a", 0, 0, 0.0226], ["V", "4c", 0.0137, 0.2906, 0.0159], ["V", "4c", 0.2455, 0.6109, 0.5047], ["B", "4c", 0.2159, 0.8569, 0.514], ["O", "4c", 0.1092, 0.1482, 0.9817], ["O", "4c", 0.1215, 0.589, 0.0092], ["O", "4c", 0.1317, 0.7633, 0.5172], ["O", "4c", 0.1377, 0.3455, 0.4938], ["O", "4c", 0.1527, 0.9577, 0.5175]], "relaxed_in": "r²SCAN+U (U = 1 eV on V)", "starting_structure": "a calculated one from the Materials Project"}, "ground_state": {"method": "r²SCAN+U", "program": "dft", "energy_above_hull_meV_per_atom": 39, "magnetic_order": "antiferromagnetic"}, "notes_on_the_results": {"notes": ["It isn't an altermagnet, since a translation takes one spin's atoms to the other's, which makes the two spins' bands the same at every k-point. Of the orders that were searched, the best altermagnet lies 12 meV per V higher. That compares the best order of each sort on the structure and k-points of the search's rougher runs, and so leaves out what each gains by relaxing.", "The remaining notes are on the crystal's structure and ground state.", "The crystal's relaxation began in space group Pbam with 34 atoms in the primitive cell, and didn't keep that symmetry.", "Against the structure on which the magnetic orders were first compared, the lowest one's relaxation shifts atoms by up to 0.08 Å."]}}